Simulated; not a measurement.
{"material": "amorphous La₈₃Zr₁₇ oxide", "family": "amorphous high-κ oxides", "design": {"base": "La", "second": "Zr", "second_percent": 17, "third": null, "third_percent": 0, "fourth": null, "fourth_percent": 0, "nitrogen": 0}, "nominal_atomic_percent": {"La": 32.11, "O": 61.32, "Zr": 6.58}, "method": "One cell of this glass, which learned potentials quenched from the melt and DFT then relaxed. One cell's values scatter about the glass's. Springs kept the hot anions from pairing. So fast a quench leaves more disorder than a real glass has, and the composition may really crystallise or unmix. VASP then calculated the cells in r²SCAN+rVV10 at one k-point, without spin. A learned potential proposes how the ions follow a strain or a field, and directions in which it slides are pinned. That can leave one cell's modulus a fifth too high. The moduli are Voigt's averages, an upper bound. Neighbours are counted within 1.32 times the cation's usual distance to its three nearest anions, and their means are over the cations. The mean bond length averages each kind of bond's median. The formation energy is from the elements' crystals and molecules, with no correction. The electrons' responses are plain r²SCAN's. The spectrum is of independent electrons on a finer mesh, with the empty bands raised by HSE06's shift. Tauc's line is fitted where α is 30,000 to 200,000 per cm, and no gap is given where it ends well below the cells' lowest transitions. The index is at 633 nm, from ε∞ in a finite field, with that spectrum's dispersion.", "check_against_measurements": {"summary": "Against measurements on dense films and bulk glasses of oxides and oxynitrides, this method's mean error, and its root-mean-square error in a change, were: density 1% low and 5% (45 cases); Young's modulus 18% low and 21% (29 cases); index 1% high and 3% (34 cases); dielectric constant κ 3% low and 37% (76 cases); Tauc gap 13% low and 23% (31 cases, and 1 with no value). Over amorphous materials of all sorts, they were 1% high and 2% for 50 bond lengths, and 1% high and 13% for 53 coordination numbers. No formation energy or thermal conductivity was compared.", "properties": {"density": {"bar": "met", "least_change_taken_as_resolved": "12%"}, "Young's modulus": {"bar": "missed, with an error in a change of 21% (23% among films), against a bar of 11% and 64% for predicting no change", "least_change_taken_as_resolved": "26%"}, "refractive index": {"bar": "missed, with an error in a change of 4.1% among films, against a bar of 3.5% and 19% for predicting no change", "least_change_taken_as_resolved": "7%"}, "dielectric constant κ": {"bar": "missed, with an error in a change of 37% (45% among films), against a bar of 15% and 90% for predicting no change", "least_change_taken_as_resolved": "57%"}, "Tauc gap": {"bar": "missed, with an error in a change of 23%, against a bar of 9% and 39% for predicting no change", "least_change_taken_as_resolved": "26%"}, "mean bond length": {"bar": "missed, with an error in a change of 2.7% among films, against a bar of 2% and 22% for predicting no change", "least_change_taken_as_resolved": "4%"}, "mean coordination number": {"bar": "missed, with an error in a change of 13% (15% among films), against a bar of 10% and 69% for predicting no change", "least_change_taken_as_resolved": "17%"}}}, "known_limit": "In the comparison with measurements, five of nine films with much La or Zr had a calculated κ of 1.6 to 1.8 times the measured one, though two of LaLuO₃ had a third too little. So a rise in κ that comes from adding either may not be real.", "atoms_in_the_cell": {"La": 32, "O": 62, "Zr": 7}, "density_g_per_cm3": 6.194, "youngs_modulus_gpa": 85.536, "mean_coordination": 6.641, "mean_bond_length_angstrom": 2.416, "formation_energy_ev_per_atom": -3.684, "static_dielectric_constant": 28.877, "refractive_index": 2.105, "tauc_gap_ev": 5.019, "bulk_modulus_gpa": 83.605, "shear_modulus_gpa": 32.169, "electronic_dielectric_constant": 4.286, "hse06_gap_between_levels_at_gamma_ev": 4.85, "failures": [], "structure_from_the_learned_potential": {"cubic_cell_side_angstrom": 11.758, "positions_angstrom": {"La": [[7.699, 6.495, 4.536], [8.631, 10.127, 3.566], [4.394, 10.103, 8.104], [10.796, 11.559, 11.721], [5.022, 3.854, 11.218], [11.307, 7.407, 11.706], [6.617, 0.488, 6.483], [3.307, 9.001, 0.043], [0.02, 2.061, 7.687], [9.106, 2.888, 5.357], [3.357, 1.615, 8.779], [10.255, 5.562, 8.166], [10.288, 10.91, 6.393], [1.942, 11.191, 5.546], [5.893, 6.816, 1.483], [8.669, 4.153, 11.268], [2.406, 0.747, 0.705], [0.377, 3.324, 10.978], [8.294, 1.656, 1.969], [6.848, 6.892, 9.644], [2.286, 5.386, 1.565], [1.457, 4.823, 5.681], [2.345, 5.836, 9.509], [5.229, 0.035, 3.063], [3.768, 8.086, 4.11], [5.755, 3.804, 3.348], [8.615, 1.255, 9.376], [1.087, 10.45, 9.342], [0.733, 2.042, 3.495], [11.259, 7.619, 4.614], [5.77, 0.146, 11.168], [5.152, 5.059, 6.912]], "O": [[0.194, 6.659, 6.814], [3.909, 4.139, 4.888], [9.78, 1.829, 0.168], [2.195, 9.885, 3.445], [7.716, 8.209, 2.314], [4.679, 2.812, 7.263], [10.757, 5.049, 0.722], [8.343, 10.842, 10.754], [1.818, 2.485, 5.839], [3.478, 10.843, 10.088], [7.114, 2.344, 10.933], [6.177, 8.857, 8.485], [6.019, 8.716, 11.708], [3.07, 1.043, 3.749], [9.879, 9.923, 1.398], [6.706, 6.893, 6.628], [7.228, 4.306, 5.275], [4.233, 11.053, 1.127], [6.469, 10.029, 5.463], [5.917, 1.859, 1.888], [11.478, 0.812, 5.577], [7.244, 11.083, 1.669], [10.262, 3.027, 9.396], [10.528, 11.408, 8.881], [0.269, 0.178, 2.052], [8.749, 1.477, 7.088], [0.927, 0.943, 10.672], [8.253, 4.133, 2.185], [0.578, 4.588, 3.407], [8.722, 8.123, 10.938], [1.64, 3.357, 8.792], [8.944, 8.506, 5.352], [6.77, 5.49, 11.577], [1.682, 0.261, 7.818], [11.024, 9.958, 4.12], [8.328, 0.565, 4.268], [11.08, 9.145, 10.144], [0.101, 7.852, 2.299], [8.913, 7.916, 8.205], [4.05, 0.253, 6.448], [0.507, 9.539, 6.801], [4.846, 5.432, 9.321], [2.475, 8.414, 8.823], [10.235, 2.671, 3.241], [5.672, 1.773, 4.661], [3.241, 9.21, 6.159], [1.872, 7.144, 4.819], [4.079, 1.715, 11.002], [10.931, 3.91, 6.465], [2.639, 4.436, 11.264], [2.977, 6.094, 7.105], [9.866, 5.796, 4.11], [5.906, 0.299, 8.78], [4.528, 4.759, 1.568], [11.669, 5.744, 9.917], [8.311, 10.496, 7.684], [8.273, 5.164, 9.239], [1.207, 10.049, 0.399], [5.559, 6.419, 3.789], [3.703, 7.575, 1.862], [1.856, 7.084, 11.569], [1.422, 2.806, 1.364]], "Zr": [[3.799, 2.159, 5.47], [7.441, 8.799, 6.845], [7.896, 9.372, 0.573], [10.355, 4.58, 2.623], [0.485, 9.887, 2.419], [1.853, 7.912, 6.947], [9.276, 9.52, 9.388]]}}, "structure_relaxed_by_dft": {"cubic_cell_side_angstrom": 11.765, "positions_angstrom": {"La": [[7.699, 6.503, 4.55], [8.646, 10.13, 3.56], [4.39, 10.122, 8.107], [10.807, 11.588, 11.744], [5.028, 3.852, 11.239], [11.327, 7.421, 11.709], [6.61, 0.484, 6.475], [3.321, 9.008, 0.057], [0.018, 2.052, 7.683], [9.091, 2.887, 5.353], [3.363, 1.628, 8.786], [10.269, 5.548, 8.172], [10.296, 10.903, 6.385], [1.948, 11.193, 5.534], [5.903, 6.825, 1.489], [8.671, 4.185, 11.28], [2.42, 0.751, 0.718], [0.371, 3.323, 10.99], [8.297, 1.659, 1.958], [6.851, 6.907, 9.644], [2.285, 5.389, 1.569], [1.46, 4.818, 5.698], [2.35, 5.833, 9.519], [5.239, 0.049, 3.068], [3.762, 8.089, 4.108], [5.757, 3.812, 3.347], [8.618, 1.243, 9.372], [1.094, 10.451, 9.355], [0.715, 2.034, 3.498], [11.274, 7.628, 4.63], [5.776, 0.138, 11.178], [5.151, 5.077, 6.912]], "O": [[0.199, 6.655, 6.83], [3.88, 4.135, 4.881], [9.809, 1.851, 0.187], [2.195, 9.892, 3.436], [7.699, 8.241, 2.322], [4.656, 2.829, 7.261], [10.756, 5.058, 0.74], [8.356, 10.847, 10.757], [1.805, 2.468, 5.831], [3.493, 10.843, 10.114], [7.145, 2.337, 10.958], [6.175, 8.883, 8.488], [6.024, 8.712, 11.711], [3.075, 1.051, 3.75], [9.894, 9.916, 1.387], [6.715, 6.896, 6.656], [7.226, 4.316, 5.286], [4.243, 11.049, 1.144], [6.472, 10.044, 5.481], [5.915, 1.872, 1.88], [11.491, 0.787, 5.567], [7.265, 11.1, 1.65], [10.272, 3.023, 9.394], [10.538, 11.408, 8.881], [0.271, 0.165, 2.061], [8.742, 1.48, 7.086], [0.924, 0.95, 10.682], [8.249, 4.154, 2.222], [0.572, 4.589, 3.414], [8.739, 8.128, 10.946], [1.631, 3.367, 8.772], [8.942, 8.52, 5.358], [6.773, 5.495, 11.592], [1.705, 0.247, 7.825], [11.037, 9.95, 4.112], [8.32, 0.562, 4.246], [11.101, 9.126, 10.12], [0.091, 7.843, 2.3], [8.91, 7.926, 8.209], [4.061, 0.259, 6.438], [0.509, 9.525, 6.783], [4.856, 5.422, 9.328], [2.463, 8.423, 8.824], [10.235, 2.673, 3.24], [5.667, 1.799, 4.663], [3.248, 9.22, 6.164], [1.879, 7.141, 4.826], [4.085, 1.71, 11.014], [10.92, 3.898, 6.453], [2.647, 4.426, 11.276], [2.977, 6.1, 7.117], [9.866, 5.836, 4.107], [5.917, 0.322, 8.782], [4.525, 4.762, 1.573], [11.676, 5.733, 9.937], [8.317, 10.507, 7.689], [8.285, 5.183, 9.25], [1.19, 10.032, 0.392], [5.556, 6.43, 3.795], [3.722, 7.579, 1.859], [1.875, 7.081, 11.578], [1.42, 2.797, 1.369]], "Zr": [[3.789, 2.168, 5.467], [7.447, 8.805, 6.856], [7.905, 9.375, 0.571], [10.365, 4.593, 2.642], [0.481, 9.873, 2.409], [1.859, 7.917, 6.951], [9.294, 9.524, 9.394]]}}, "run_times": ["melt and quench on the learned potential PET-MAD-S 1.6, 6 runs (98 to 101 atoms): 3,706 to 4,490 s each on 4 vCPUs (AMD EPYC, Intel Xeon).", "r²SCAN+rVV10 relaxation in VASP, 6 runs (98 to 101 atoms): 582 to 2,821 s each on 16 vCPUs (AMD EPYC, Intel Xeon).", "r²SCAN response to a field in VASP, 4 runs (98 to 101 atoms): 2,038 to 3,662 s each on 16 vCPUs (AMD EPYC, Intel Xeon).", "r²SCAN+rVV10 force constants in VASP, 4 runs (98 to 101 atoms): 1,342 to 2,448 s each on 16 vCPUs (AMD EPYC, Intel Xeon).", "r²SCAN+rVV10 elastic constants in VASP, 6 runs (98 to 101 atoms): 2,198 to 3,531 s each on 16 vCPUs (AMD EPYC, Intel Xeon).", "HSE06 levels in VASP, 4 runs (98 to 101 atoms): 422 to 554 s each on 16 vCPUs (AMD EPYC, Intel Xeon).", "r²SCAN optical spectrum in VASP, 4 runs (98 to 101 atoms): 998 to 2,032 s each on 16 vCPUs (AMD EPYC, Intel Xeon)."]}